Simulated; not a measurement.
{"formula": "Ca5PtAu2", "space_group": "Pbam", "property": "electric field gradients and quadrupole couplings", "method": {"name": "r²SCAN", "program": "dft", "known_error": "These runs use's own PAW data, which differ from the ground state's."}, "notes": ["The gradients are for atoms at rest. Vzz is the tensor's principal value of largest size. A coupling is the size of eQVzz/h, for the isotope's tabulated quadrupole moment Q (Stone, IAEA, INDC(NDS)-0833, 2021). A site's number counts its element's sites in the structure's order.", "Spin–orbit coupling is left out, which can move the gradients at and beside Pt and Au. In our tests it moved some heavy elements' by next to nothing, and Bi's in Bi₂Se₃ by over half.", "We haven't compared a gradient at Pt with measurement, so the known error doesn't cover it."], "caution": "Some of these results are doubtful; see the notes after them.", "values": {"sites": {"Ca1": {"Vzz_1e21_V_per_m2": 2.73, "asymmetry": 0.11, "isotope": "43Ca", "quadrupole_coupling_size_MHz": 2.7, "highest_NQR_line_MHz": 0.577}, "Ca2": {"Vzz_1e21_V_per_m2": 0.37, "asymmetry": 0.95, "isotope": "43Ca", "quadrupole_coupling_size_MHz": 0.367, "highest_NQR_line_MHz": 0.071}, "Ca3": {"Vzz_1e21_V_per_m2": 1.55, "asymmetry": 0.38, "isotope": "43Ca", "quadrupole_coupling_size_MHz": 1.53, "highest_NQR_line_MHz": 0.322}, "Pt": {"Vzz_1e21_V_per_m2": -17.5, "asymmetry": 0.32}, "Au": {"Vzz_1e21_V_per_m2": 6.08, "asymmetry": 0.33, "Vzz_axis": "towards a neighbouring Ca", "isotope": "197Au", "quadrupole_coupling_size_MHz": 80.5, "highest_NQR_line_MHz": 41.0}}}, "structure": {"cell": {"a": 7.779, "b": 12.602, "c": 4.472}, "sites": [["Ca", "2a", 0, 0, 0], ["Ca", "4g", 0.1632, 0.2991, 0], ["Ca", "4h", 0.1734, 0.5897, 0.5], ["Pt", "2c", 0, 0.5, 0], ["Au", "4h", 0.0449, 0.8299, 0.5]], "relaxed_in": "r²SCAN", "starting_structure": "a calculated one from the Alexandria database"}, "ground_state": {"method": "r²SCAN", "program": "dft", "energy_above_hull_meV_per_atom": 24, "magnetic_order": "none"}, "notes_on_the_results": {"notes": ["At Au, a coarser mesh of k-points changes the gradient by 7%.", "By Löwdin's projections in the DFT code, Au's d orbitals hold 9.71 electrons, and dxy + dx²−y² − (dxz + dyz)/2 − dz² is 0.00, with z along the axis of Vzz. These counts move charge from anions to cations, so they compare only between sites with like neighbours, and to about 0.03 electron. A positive imbalance makes Vzz more positive, but uneven p orbitals, which aren't counted, often outweigh it.", "The gradient at Pt is what is left of large parts that cancel.", "The gradient at Au is less sure than the known error says. Those of linear gold(I) were 11 to 38% too small, and those of square-planar gold(III) up to 1.9 mm/s off, most of all where the measured one is near zero.", "At Ca1, Ca2, Ca3 and Pt, a coarser mesh of k-points may change the gradient by up to a quarter, or by 0.04 × 10²¹ V/m² where it is small.", "Where the asymmetry is near 1, Vzz's sign and axis say little."]}, "run_times": {"this_property": ["r²SCAN single point with electric field gradients (16 atoms, 440 k-points): 2.9 min on 4 vCPUs (Intel Xeon).", "r²SCAN single point with electric field gradients on a coarser k-mesh as a check (16 atoms, 210 k-points): 2.2 min on 4 vCPUs (Intel Xeon).", "r²SCAN single point (16 atoms, 210 k-points): 20 s on 16 vCPUs (AMD EPYC).", "Together these used 26 vCPU-minutes."]}}